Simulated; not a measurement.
{"formula": "IrSb2", "space_group": "P2_1/c", "property": "Seebeck coefficient against doping and temperature", "of": {"carriers": "electrons"}, "method": {"name": "Boltzmann equation at a constant relaxation time, on HSE06's bands with spin–orbit coupling, as our own script fitted them to its levels and r²SCAN's", "program": "Our DFT code and BoltzTraP2 26.3.1", "known_error": "In our tests on 16 doped crystals with gaps under 1 eV in r²SCAN, it missed 66 measured coefficients by 20 μV/K in the median, and nine in ten by under 70."}, "notes": ["BoltzTraP2 interpolated the bands from 656 k-points that symmetry leaves distinct, and misses further points near the edges by about 4 meV.", "In an intermetallic compound of a transition metal, HSE06 can make the gap far too wide.", "Each mass is that of one parabolic band with as many electrons and the same conductivity or Seebeck coefficient. Those are of the electrons alone, and count the undoped crystal's own among them.", "The values without an axis are for grains of all orientations side by side. In so low a symmetry the axes are the conductivity's principal ones, which are found anew at each doping and temperature.", "While one sign of carrier conducts, the coefficient depends on how the relaxation time changes with energy, and not on its length. The second set of values has scattering in proportion to the density of states, which in doped crystals missed measurements by more, nearly always falling short, and sometimes had the wrong sign.", "The highest power factor is sought among the dopings of 10¹⁷ to 10²¹ per cm³ that give the coefficient the carriers' own sign, and leave the Fermi level within 0.5 eV of the gap.", "Doping only moves the Fermi level in the static crystal's bands, which is crude at 10²¹ per cm³. Phonon drag and polarons are left out, and whether the crystal can be so doped or so heated isn't calculated."], "caution": "Some of these results are doubtful; see the notes after them.", "structure": {"cell": {"a": 6.647, "b": 6.594, "c": 6.746, "beta": 114.76}, "sites": [["Ir", "4e", 0.2287, 0.0007, 0.21], ["Sb", "4e", 0.1555, 0.6372, 0.3225], ["Sb", "4e", 0.3505, 0.1338, 0.6223]], "relaxed_in": "r²SCAN", "starting_structure": "a calculated one from the Materials Project"}, "values": {"net_doping_per_cm3": [1e+18, 1e+19, 1e+20, 1e+21], "seebeck_coefficient_microvolt_per_K": {"300 K": [-618, -420, -229, -73], "600 K": [-687, -503, -306, -122], "900 K": [1, -479, -346, -154]}, "seebeck_coefficient_with_scattering_by_density_of_states_microvolt_per_K": {"300 K": [-553, -357, -178, -50], "600 K": [-610, -458, -265, -100], "900 K": [288, -344, -315, -138]}, "seebeck_coefficient_by_axis_microvolt_per_K": {"best conducting": {"300 K": [-612, -415, -224, -67], "600 K": [-691, -496, -299, -116], "900 K": [111, -518, -340, -148]}, "second": {"300 K": [-632, -434, -241, -86], "600 K": [-683, -517, -320, -130], "900 K": [-273, -424, -354, -158]}, "third": {"300 K": [-622, -424, -232, -74], "600 K": [-678, -508, -312, -129], "900 K": [214, -431, -355, -166]}}, "conductivity_over_relaxation_time_1e18_per_ohm_m_s": {"300 K": [0.041, 0.41, 4.1, 38], "600 K": [0.039, 0.38, 3.8, 36], "900 K": [0.17, 0.39, 3.6, 33]}, "conductivity_over_relaxation_time_by_axis_1e18_per_ohm_m_s": {"best conducting": {"300 K": [0.079, 0.79, 7.8, 67], "600 K": [0.071, 0.7, 7.0, 62], "900 K": [0.21, 0.66, 6.3, 57]}, "second": {"300 K": [0.026, 0.26, 2.7, 29], "600 K": [0.028, 0.28, 2.8, 28], "900 K": [0.17, 0.31, 2.7, 27]}, "third": {"300 K": [0.018, 0.18, 1.8, 17], "600 K": [0.018, 0.17, 1.7, 16], "900 K": [0.12, 0.19, 1.6, 16]}}, "undoped_seebeck_coefficient_microvolt_per_K": {"600 K": 259, "900 K": 161}, "undoped_seebeck_coefficient_with_scattering_by_density_of_states_microvolt_per_K": {"600 K": 576, "900 K": 368}, "undoped_seebeck_coefficient_by_axis_microvolt_per_K": {"best conducting": {"600 K": 520, "900 K": 327}, "second": {"600 K": -371, "900 K": -245}, "third": {"600 K": 495, "900 K": 338}}, "undoped_conductivity_over_relaxation_time_1e18_per_ohm_m_s": {"600 K": 0.0073, "900 K": 0.17}, "undoped_conductivity_over_relaxation_time_by_axis_1e18_per_ohm_m_s": {"best conducting": {"600 K": 0.01, "900 K": 0.24}, "second": {"600 K": 0.0062, "900 K": 0.15}, "third": {"600 K": 0.0055, "900 K": 0.13}}, "undoped_carriers_of_each_sign_per_cm3": {"600 K": 6.1e+16, "900 K": 1.7e+18}, "fermi_level_above_the_conduction_band_bottom_eV": {"300 K": [-0.12, -0.06, 0.01, 0.13], "600 K": [-0.29, -0.17, -0.05, 0.12], "900 K": [-0.43, -0.31, -0.13, 0.09]}, "conductivity_mass_in_electron_masses": {"300 K": [0.69, 0.69, 0.69, 0.75], "600 K": [0.73, 0.73, 0.74, 0.79], "900 K": [0.79, 0.79, 0.79, 0.85]}, "seebeck_mass_in_electron_masses": {"300 K": [2.6, 2.6, 2.6, 2.5], "600 K": [2.5, 2.5, 2.5, 2.3], "900 K": [2.3, 2.3, 2.3, 2.1]}, "highest_power_factor_over_relaxation_time_1e10_W_per_m_K2_s": {"300 K": 26, "600 K": 57, "900 K": 80}, "doping_at_that_power_factor_per_cm3": {"300 K": 3e+20, "600 K": 6e+20, "900 K": 8e+20}, "seebeck_coefficient_at_that_power_factor_microvolt_per_K": {"300 K": -142, "600 K": -162, "900 K": -172}, "gap_of_these_bands_eV": 0.81}, "ground_state": {"method": "r²SCAN", "program": "our DFT code", "energy_above_hull_meV_per_atom": 0, "magnetic_order": "none"}, "notes_on_the_results": {"notes": ["The bands are r²SCAN's, corrected by a fit to HSE06's own levels at 39 k-points. Near the edges the fit misses a point that is left out of it by about 8 meV, on average.", "The bands have a gap of 0.81 eV, against a gap of 0.60 eV in r²SCAN with spin–orbit coupling. HSE06 was made self-consistent on a thin k-mesh, which can widen a narrow gap by about 0.05 eV.", "Within 0.3 eV of their bottom, the conduction bands have minima at a point near k = (0.05, 0, 0.2) (2 valleys), at a point near k = (0.22, 0.43, 0.23) (2 valleys, 0.02 eV higher), at a point near k = (0.23, 0.5, 0.28) (2 valleys, 0.08 eV higher) and at the zone-boundary point k = (0.5, 0.5, −0.5) (one valley, 0.18 eV higher). Here k is in the reciprocal axes of the conventional cell. Valleys with a barrier of under 15 meV between them count as one.", "The undoped crystal's own electrons and holes change the coefficient by 10 μV/K or more up to 10¹⁸ per cm³ at 600 K and up to 10¹⁹ at 900 K, and the second set's often at heavier doping and lower temperature too. Those values, of which some even have their sign reversed, hang on the gap, and on giving electrons and holes the same relaxation time.", "The undoped values hang on the gap, and the coefficient above all on the assumption that electrons and holes have the same relaxation time. At 600 K they hold only for a perfect crystal, since a real one's defects can outnumber so few carriers. At 300 K the gap is too wide for the sums to give them.", "The remaining notes are on the crystal's structure and ground state.", "An estimate puts this formula's other structure higher. It rests on a stored DFT result in ABINIT's r²SCAN, shifted by a fit to the scale of our DFT code's r²SCAN. Only the shift depends on a structure that a learned potential relaxed.", "Without spin–orbit coupling, a narrow gap in r²SCAN of a compound of Sb, Te, Hg or Tl can be too wide as well as too narrow."]}, "run_times": {"this_property": ["Our DFT code, r²SCAN+SOC single point with band energies, 14 runs (12 atoms, 72 k-points): from 22 s (bands at 4 k-points) to 81 s (bands at 74 k-points) on 16 vCPUs (AMD EPYC), summing to 11 min.", "Gaussian-process model of a hybrid's correction to the bands, 3 runs: 3 to 4 s each on 4 vCPUs (AMD EPYC), summing to 10 s.", "Our DFT code, HSE06+SOC single point with band energies, 4 runs (12 atoms, 20 k-points, light settings): from 99 s (bands at 6 k-points) to 1.9 min (bands at 9 k-points) on 32 vCPUs (AMD EPYC), summing to 7.1 min.", "BoltzTraP2, band interpolation and Boltzmann transport (12 atoms, 8 bands, 656 irreducible k-points): 35 s on 4 vCPUs (AMD EPYC).", "BoltzTraP2, band interpolation and search for valleys (12 atoms, 8 bands, 656 irreducible k-points): 28 s on 4 vCPUs (AMD EPYC).", "Together these used 6.8 vCPU-hours."]}}